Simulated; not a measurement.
{"formula": "PtRu2(NH3)10Cl10", "space_group": "C2/m", "property": "band gap and magnetic moments under pressure", "method": {"name": "r²SCAN+rVV10, from cells of slightly less and more volume with the shape and atoms relaxed, at 0 K", "program": "dft", "known_error": "In our tests of r²SCAN on nine mostly stiff crystals without moments, the gap's dE/d ln V was on average 1.0 eV from the measured one and its dE/dP 7 meV per GPa, though a soft crystal's error per GPa can be many times that, and those tests say nothing of a magnet's slopes."}, "notes": ["Its molecules, chains or layers are only weakly bound to one another, so the modulus, and any slope per GPa, is rough.", "The slopes leave out spin–orbit coupling, which can change them.", "The remaining notes are on the crystal's structure and ground state.", "Without a U, the gap in r²SCAN+rVV10 of a compound with moments on an open d shell can be several times too narrow.", "The magnetic orders were compared without spin–orbit coupling, which is strong on Ru, and can change which is lowest.", "r²SCAN+rVV10 can choose the wrong magnetic order, or give one to a crystal that really has none."], "caution": "Some of these results are doubtful; see the notes after them.", "values": {"gap_slope_with_pressure_meV_per_GPa": -146, "gap_slope_with_log_volume_eV": 2.93, "least_direct_gap_slope_with_log_volume_eV": 2.93, "log_moment_slope_with_log_volume": null, "hydrostatic_bulk_modulus_GPa": 20.1}, "structure": {"cell": {"a": 11.037, "b": 7.915, "c": 13.287, "beta": 99.38}, "sites": [["Pt", "2a", 0, 0, 0], ["Ru", "4i", 0.3265, 0, 0.6985], ["N", "4i", 0.5019, 0, 0.7873], ["N", "8j", 0.1135, 0.3088, 0.394], ["N", "8j", 0.2348, 0.3122, 0.2084], ["H", "4i", 0.4339, 0, 0.2611], ["H", "8j", 0.0186, 0.3973, 0.8339], ["H", "8j", 0.0216, 0.2829, 0.38], ["H", "8j", 0.1325, 0.344, 0.4691], ["H", "8j", 0.1584, 0.1968, 0.3888], ["H", "8j", 0.182, 0.2964, 0.1385], ["H", "8j", 0.18, 0.1556, 0.8057], ["H", "8j", 0.2577, 0.3031, 0.7567], ["Cl", "4g", 0, 0.2929, 0], ["Cl", "4i", 0.0102, 0, 0.1775], ["Cl", "4i", 0.1318, 0, 0.5983], ["Cl", "4i", 0.2144, 0, 0.0208], ["Cl", "4i", 0.3197, 0, 0.3776]], "relaxed_in": "r²SCAN+rVV10", "starting_structure": "a calculated one from the Materials Cloud three-dimensional crystals database, as copied in the data set Massive Atomic Diversity"}, "ground_state": {"method": "r²SCAN+rVV10", "program": "dft", "energy_above_hull_meV_per_atom": 46, "band_gap_eV": 0.31, "band_gap_with_spin_orbit_eV": 0.36, "magnetic_order": "ferromagnetic", "kind_of_order_is_decided_in_this_method": false}, "notes_on_the_results": {"notes": ["With 1% less and more volume (steps of 0.01 in ln V), and the shape and atoms relaxed, in the same magnetic order, the pressure changes by +0.21 and −0.19 GPa, which is a bulk modulus of 20.1 GPa. Each 1% of volume changes a by 0.44%, b by 0.33% and c by 0.22%, and the angles too.", "The r²SCAN+rVV10 gap changes by −29 meV when squeezed and by +30 meV when stretched, so dE/d ln V is 2.93 eV and dE/dP is −146.1 meV per GPa.", "The gap stays direct, so the least direct gap has nearly the same slope.", "The moments are too weak for a slope, at 0.044 μB per atom. From the squeezed cell to the stretched one, the integral of the spin density's size is 0.044, 0.044 and 0.044 μB per atom.", "Its elastic constants didn't settle whether the structure is mechanically stable, and these results are for it with its symmetry kept.", "The remaining notes are on the crystal's structure and ground state.", "The magnetic order is undecided, since the lowest states are too close to rank with confidence.", "The gap depends on the order: in r²SCAN+rVV10 and on the same k-points, another state, with opposed spins and no net moment, has a gap that is 0.05 eV wider."]}, "run_times": {"this_property": ["r²SCAN+rVV10 relaxation in a fixed cell, 9 runs (53 atoms, 72 k-points, spin-polarised): from 43 s (1 step) to 3.9 min (6 steps) on 16 vCPUs (Intel Xeon), summing to 19 min.", "r²SCAN+rVV10 single point with band energies, 3 runs (53 atoms, 72 k-points, bands at 42 k-points, spin-polarised): 56 to 76 s each on 16 vCPUs (Intel Xeon), summing to 3.5 min.", "Together these used 5.9 vCPU-hours."]}}